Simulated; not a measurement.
{"formula": "Na4HgP2", "space_group": "R-3m", "property": "point defect", "of": {"defect": "Li on Hg's site"}, "method": {"name": "r²SCAN+rVV10 supercell at one k-point, searched from several starting structures in PBEsol, corrected for its size, and set against HSE06's band edges", "program": "VASP 6.6.1, with our DFT code for the band edges and the permittivity, and pydefect 0.10.1 for the correction", "known_error": "Twenty-four acceptors' levels were 0.26 eV from measured ones on average, and mostly too deep, and localised holes were up to 0.8 eV too deep; formation energies were 0.5 eV off for Schottky and Frenkel pairs, nearly all in halides, and a like calculation of neutral oxygen vacancies was 0.8 eV off."}, "notes": ["Charges from +1 to −1 were calculated, in a supercell of 56 atoms whose images lie 9.9 Å apart. There, at one mean-value k-point, away from Γ, VASP relaxed six defect structures with PBEsol, and then, with r²SCAN+rVV10, the best at each charge that the defect held. A relaxation stops, often at its first step in the second functional, once it is predicted to gain under 4 meV more in the first or 8 meV in the second, and that gain is counted. One that runs out of steps may have up to 50 meV left. The size correction (after Kumagai and Oba) uses a static permittivity of 6.9 to 11.9 by axis.", "Only the nearest neighbours are listed, so longer bonds may be left out.", "The remaining notes are on the crystal's structure and ground state.", "Without spin–orbit coupling, a narrow gap in r²SCAN+rVV10 of a compound of Sb, Te, Hg or Tl can be too wide as well as too narrow."], "caution": "Some of these results are doubtful; see the notes after them.", "structure": {"cell": {"a": 4.949, "c": 25.442}, "sites": [["Na", "6c", 0, 0, 0.2066], ["Na", "6c", 0, 0, 0.4019], ["Hg", "3a", 0, 0, 0], ["P", "6c", 0, 0, 0.0937]], "relaxed_in": "r²SCAN+rVV10", "starting_structure": "a measured one from the Crystallography Open Database"}, "values": {"host_band_gap_eV": 1.58, "stable_charges": [0, -1], "further_charges_may_be_stable": true, "transition_levels": [{"charges": "0/-1", "above_valence_band_eV": 0.67, "below_conduction_band_eV": 0.92, "kind": "hole localised at the defect"}], "formation_energy_with_fermi_level_at_valence_band_top_eV": {"0": 1.03, "-1": 1.7}, "formation_energy_with_fermi_level_in_mid_gap_eV": 0.9, "growth_for_these_energies": {"favours_the_defect": "most", "chemical_potentials_from_elements_at_0_K_eV": {"Li": -0.86, "Hg": -0.26}, "in_equilibrium_with": ["solid Na₅P₄ (structure by analogy)", "solid Na₃P from the Materials Project", "solid Na₂LiP from OQMD"]}, "unpaired_electrons": {"0": 1, "-1": 0}}, "ground_state": {"method": "r²SCAN+rVV10", "program": "our DFT code", "energy_above_hull_meV_per_atom": 0, "magnetic_order": "none"}, "notes_on_the_results": {"notes": ["Aligned by the mean electrostatic potential, HSE06's valence-band top lies 0.25 eV below r²SCAN+rVV10's, and its conduction-band bottom 0.16 eV above r²SCAN+rVV10's, whose gap is 1.17 eV with the supercell's settings. These values leave out spin–orbit coupling, which narrows the ground state's gap by 0.06 eV. Unless it is said below, a deep level stays put while those edges move, so its depth changes by that edge's shift.", "At the level (0/−1) the hole is localised on a single P (one with 1 Li and 7 Na neighbours). Its energy is taken from the orbital that it empties, in the distorted cell with that orbital filled, since r²SCAN would spread it out, and moves with the valence-band top from r²SCAN to HSE06. In our tests holes that spread this far over their neighbours came out 0.2 to 0.3 eV too deep in a cell of the usual size. It isn't known whether the defect can turn positive, since no starting structure put a second hole into the first one's distortion.", "At a charge of −1, it has 2 P at 2.34 Å, where Hg had 2 P at 2.38 Å. At a charge of 0 the defect has the localised hole. 40% of its orbital is on one P, with 43% in all on four more P, up to 6.8 Å away. The first P's bond to Li, of 2.34 Å, lengthens by 0.01 Å, and its 7 bonds to Na, of 2.79 to 2.91 Å, lengthen by between 0.05 and 0.08 Å.", "The following capture's numbers are only for information, and aren't settled, since the carrier is loosely trapped, and in GaN such a one's emission came out 0.8 eV too low. At a charge of 0 the defect can capture an electron from the conduction-band bottom, which frees 0.91 eV. The atoms then move, by 1.5 amu^½ Å in mass-weighted distance, and give 0.25 eV to phonons, so the emission peaks at 0.66 eV. Of that relaxation, 0.14 eV is the correction for the cell's size, mostly for the ions' polarisation beyond it. The motion and its forces are only those within the cell. By the forces that set off that motion, the phonons' mean energy is 27 meV, and so the Huang–Rhys factor is 9.2. That makes the band 0.20 eV wide at half its height in the cold, and 0.28 eV at 300 K. The two states' parabolas cross 0.44 eV up, which is the classical barrier to capture without light. Any error in HSE06's gap passes into these energies."]}, "run_times": {"this_property": ["Our DFT code, r²SCAN single point, 2 runs (7 atoms): 5 s (50 k-points) and 8 s (256 k-points) on 4 vCPUs (AMD EPYC).", "Our DFT code, r²SCAN single point with band energies, 4 runs (7 atoms, 50 k-points): from 6 s (bands at 19 k-points) to 8 s (bands at 56 k-points) on 4 vCPUs (AMD EPYC), summing to 28 s.", "Our DFT code, HSE06 single point with band energies (7 atoms, 108 k-points, bands at 3 k-points): 36 s on 16 vCPUs (Intel Xeon).", "Our DFT code, r²SCAN single point with band energies (7 atoms, 108 k-points, bands at 4 k-points): 7 s on 4 vCPUs (Intel Xeon).", "Our DFT code, r²SCAN DFPT Γ-point phonons, permittivity and Born charges with their ground state (7 atoms, 108 k-points, further k-points of its own for the field's response): 50 s on 16 vCPUs (Intel Xeon).", "pydefect, finite-size charge corrections, 9 runs: 2 to 4 s each on 4 vCPUs (AMD EPYC), summing to 25 s.", "Its runs, timed or not, include those on the perfect crystal, and any on an element, but not those behind its hull of competing phases."]}}